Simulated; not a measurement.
{"formula": "Y5InSe4", "space_group": "I4/m", "property": "relaxed structure and formation energy", "method": {"name": "r²SCAN+rVV10", "program": "dft", "known_error": "On compounds with a large volume per atom in our tests, it missed measured formation enthalpies by 0.06 eV per atom and volumes by 1.7% on average. Its competing phases and elements may have used one too. Put on one zero, their energies agreed within 0.13 meV per atom in nine of ten, but about one magnetic run in fifty ended in another state."}, "notes": ["A learned potential took the relaxation's first steps, and DFT finished it. No distortion of lower symmetry was looked for, except any that an order of spins or orbitals brings, so the crystal may be unstable against one.", "The hull is built from a list of measured and predicted phases of these elements, in the same method. Most of those were relaxed by a learned potential and then loosely by DFT, which in a few left the potential's cell as it was.", "In our tests the cohesive energies of 22 transition metals missed by 0.4 eV per atom on average, and a compound carries its elements' errors in proportion.", "The states at the Fermi level are averaged over about 0.1 eV.", "A label such as Y1 counts that element's sites, in the structure's order.", "The formation energy is relative to hcp Y (ferromagnetic in r²SCAN+rVV10, unlike the real metal; the moments lower that metal by about 40 meV per Y atom), fcc In and trigonal Se.", "Our list of phases has no other structure of this formula, so none was compared."], "values": {"formation_energy_eV_per_atom": -1.77, "energy_above_hull_meV_per_atom": 0, "cohesive_energy_eV_per_atom": 5.29, "band_gap_eV": 0.0, "states_at_fermi_level_per_eV_per_atom": 0.32, "unenhanced_sommerfeld_coefficient_mJ_per_K2_per_mol_of_atoms": 0.76, "density_g_per_cm3": 5.83, "volume_Å3_per_atom": 24.94, "magnetic_order": "none", "dimensions_of_bonding": 3, "is_polar": false, "nearest_neighbours_Å": {"Y–Se": 2.89, "Y–In": 2.92}, "neighbours": {"Y1": "2 In at 2.92 Å and 4 Se at 2.94 Å", "Y2": "5 Se at 2.89 to 2.93 Å and 1 In at 2.95 Å", "In": "6 Y (2 at 2.92 and 4 at 2.95 Å) [octahedron]", "Se": "6 Y at 2.89 to 2.94 Å"}, "lowest_mixture_of_other_formulas": [{"formula": "Y4InSe3", "space_group": "I4/mmm", "share_of_atoms": 0.8, "formation_energy_eV_per_atom": -1.702, "structure_is_from": "Alexandria"}, {"formula": "YSe", "space_group": "Fm-3m", "share_of_atoms": 0.2, "formation_energy_eV_per_atom": -2.041, "structure_is_from": "the Materials Project"}], "energy_above_that_mixture_meV_per_atom": 0}, "structure": {"cell": {"a": 9.245, "c": 5.836}, "sites": [["Y", "2a", 0, 0, 0], ["Y", "8h", 0.1972, 0.3997, 0], ["In", "2b", 0, 0, 0.5], ["Se", "8h", 0.1001, 0.6983, 0]], "relaxed_in": "r²SCAN+rVV10", "before_relaxation": {"source": "a calculated one from the Alexandria database", "space_group": "I4/m", "cell": {"a": 9.306, "c": 5.875}, "sites": [["Y", "2a", 0, 0, 0], ["Y", "8h", 0.1957, 0.3997, 0], ["In", "2b", 0, 0, 0.5], ["Se", "8h", 0.1009, 0.6991, 0]]}}, "notes_on_the_results": {"notes": ["Through its 4 Se, Y1 shares edges with 4 Y, and corners with 12 Y (Y–Se–Y 90 to 180°). Through its 5 Se, Y2 shares edges with 8 Y, and corners with 9 Y (Y–Se–Y 90 to 180°). That count leaves out In.", "The relaxed crystal is itself among the listed phases, one from Alexandria.", "No lower state came from starting with parallel spins."]}, "run_times": {"relaxation_and_ground_state": ["The learned potential PET-MAD, first guess at the structure, which DFT may not use (10 atoms): 12 s on 4 vCPUs (Intel Xeon).", "r²SCAN+rVV10 single point, 2 runs (10 atoms): 10 s (160 k-points, light settings) and 14 s (32 k-points, spin-polarised) on 4 vCPUs (AMD EPYC).", "r²SCAN+rVV10 single point, 3 runs (10 atoms): from 7 s to 11 s (both of those: 160 k-points, spin-polarised, light settings) on 16 vCPUs (AMD EPYC), summing to 26 s.", "r²SCAN+rVV10 relaxation (10 atoms, 160 k-points, 5 steps): 9 s on 16 vCPUs (AMD EPYC).", "r²SCAN+rVV10 single point with band energies (10 atoms, 180 k-points, bands at 125 k-points): 14 s on 16 vCPUs (AMD EPYC).", "Together these used 15 vCPU-minutes."]}}